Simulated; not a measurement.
{"formula": "YTa2Al4", "space_group": "I4/mmm", "property": "orbital make-up of the electronic states", "method": {"name": "r²SCAN, with Löwdin's projections of the states", "program": "our DFT code", "known_error": "In our tests on 61 crystals, our DFT code and VASP agreed within 0.05 eV on a centre and 1 point on a share nine times in ten, but another choice of orbitals often changes a share by 10 to 60% of itself, and typically moves a centre by 0.1 eV, or by 0.3 for an early metal's d and 0.7 for a metal's p."}, "notes": ["Our DFT code projects the states on free atoms' orbitals, made orthogonal by Löwdin's method, and our own script averages over energy, so counts and shares are approximate.", "A shell's centre is the mean energy of the middle 80% of its filled states, over all its element's atoms, and its marks are the means around their 10% and 90% points. Its count includes its share of the bonds, so a formally empty shell has one too.", "Energies are from the Fermi level, and states are counted down to −17 eV. A shell may have gaps between its marks, so its centre is a mean and needn't be a level. Weight in a distant band can pull a mark far out, and the centre too.", "Densities of states are of both spins, and are converged to about 5%, except beside narrow peaks and in dips. Those at the Fermi level are averaged over about 0.1 eV, so beside a steep edge they take in its tail.", "The rest of the states lies in shells that aren't named, such as most elements' outer s, or in no orbital, as between the atoms. Most metals' empty p shells aren't projected on, so their neighbours' counts and shares take in part of that weight.", "The d shell of Y is wide enough to take in part of the neighbours' states, so its weight in the filled states and at the Fermi level can be too high.", "These states are calculated without spin–orbit coupling, which would split Ta 5d."], "values": {"filled_shells": {"Y 4d": {"electrons_per_atom": 2.2, "centre_eV": -2.03, "lower_mark_eV": -5.9, "upper_mark_eV": -0.3}, "Ta 5d": {"electrons_per_atom": 4.2, "centre_eV": -1.88, "lower_mark_eV": -4.6, "upper_mark_eV": -0.4}, "Al 3p": {"electrons_per_atom": 2.2, "centre_eV": -2.91, "lower_mark_eV": -6.6, "upper_mark_eV": -0.7}}, "states_at_the_fermi_level_per_eV_per_atom": 0.38, "mean_states_per_eV_per_atom_in_ranges_from_the_fermi_level": {"−1.5 to 0 eV": 0.76, "−0.3 to 0 eV": 0.49, "0 to 0.3 eV": 0.3, "0 to 1.5 eV": 0.39}, "shares_at_the_fermi_level_percent": {"Ta 5d": 56, "Al 3p": 20, "Y 4d": 18, "the rest": 7}, "states_at_the_fermi_level_per_eV_per_atom_of_its_element": {"Y 4d": 0.47, "Ta 5d": 0.75, "Al 3p": 0.13}}, "structure": {"cell": {"a": 6.859, "c": 5.459}, "sites": [["Y", "2a", 0, 0, 0], ["Ta", "4d", 0, 0.5, 0.25], ["Al", "8h", 0.306, 0.306, 0]], "relaxed_in": "r²SCAN", "starting_structure": "a calculated one, made by putting other elements into a structure from the Materials Project or the Crystallography Open Database and relaxing it with the learned potential PET-OMat"}, "ground_state": {"method": "r²SCAN", "program": "our DFT code", "energy_above_hull_meV_per_atom": 6, "magnetic_order": "none"}, "notes_on_the_results": {"notes": ["Within 1.5 eV of the Fermi level the density of states, per eV and atom and averaged over about 0.1 eV, is highest (1.00) at −0.60 eV. It stays above half of that from −1.63 to −0.18 eV, which reaches beyond those 1.5 eV. Within 1.5 eV of the Fermi level it is lowest (0.24) at +0.30 eV."]}, "run_times": {"this_property": ["Our DFT code, r²SCAN single point with density of states (7 atoms, 8×8×8 k-mesh, 15×15×15 k-mesh for the density of states): 10 s on 16 vCPUs (AMD EPYC)."]}}